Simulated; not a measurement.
{"formula": "Ca2Pt2InGe3", "space_group": "Cm", "property": "electric field gradients and quadrupole couplings", "method": {"name": "r²SCAN", "program": "dft", "known_error": "These runs use's own PAW data, which differ from the ground state's."}, "notes": ["The gradients are for atoms at rest. Vzz is the tensor's principal value of largest size. A coupling is the size of eQVzz/h, for the isotope's tabulated quadrupole moment Q (Stone, IAEA, INDC(NDS)-0833, 2021). A site's number counts its element's sites in the structure's order.", "Spin–orbit coupling is left out, which can move the gradients at and beside Pt and In. In our tests it moved some heavy elements' by next to nothing, and Bi's in Bi₂Se₃ by over half."], "caution": "Some of these results are doubtful; see the notes after them.", "values": {"sites": {"Ca1": {"Vzz_1e21_V_per_m2": -1.87, "asymmetry": 0.86, "isotope": "43Ca", "quadrupole_coupling_size_MHz": 1.85, "highest_NQR_line_MHz": 0.365}, "Ca2": {"Vzz_1e21_V_per_m2": -2.44, "asymmetry": 0.87, "isotope": "43Ca", "quadrupole_coupling_size_MHz": 2.41, "highest_NQR_line_MHz": 0.475}, "Pt1": {"Vzz_1e21_V_per_m2": -8.13, "asymmetry": 0.3, "Vzz_axis": "along b"}, "Pt2": {"Vzz_1e21_V_per_m2": -10.5, "asymmetry": 0.65, "Vzz_axis": "along b"}, "In": {"Vzz_1e21_V_per_m2": 7.94, "asymmetry": 0.07, "isotope": "115In", "quadrupole_coupling_size_MHz": 148, "highest_NQR_line_MHz": 24.7}, "Ge1": {"Vzz_1e21_V_per_m2": 10.4, "asymmetry": 0.4, "isotope": "73Ge", "quadrupole_coupling_size_MHz": 49.3, "highest_NQR_line_MHz": 8.11}, "Ge2": {"Vzz_1e21_V_per_m2": 7.74, "asymmetry": 0.9, "isotope": "73Ge", "quadrupole_coupling_size_MHz": 36.7, "highest_NQR_line_MHz": 5.69}, "Ge3": {"Vzz_1e21_V_per_m2": 6.13, "asymmetry": 0.66, "isotope": "73Ge", "quadrupole_coupling_size_MHz": 29.1, "highest_NQR_line_MHz": 4.67}}}, "structure": {"cell": {"a": 10.619, "b": 4.292, "c": 7.013, "beta": 91.43}, "sites": [["Ca", "2a", 0, 0, 0], ["Ca", "2a", 0.1545, 0, 0.5237], ["Pt", "2a", 0.2748, 0, 0.0118], ["Pt", "2a", 0.8698, 0, 0.5434], ["In", "2a", 0.4448, 0, 0.3187], ["Ge", "2a", 0.4331, 0, 0.7242], ["Ge", "2a", 0.7106, 0, 0.8241], ["Ge", "2a", 0.7279, 0, 0.2236]], "relaxed_in": "r²SCAN", "starting_structure": "a calculated one from the Open Quantum Materials Database"}, "ground_state": {"method": "r²SCAN", "program": "dft", "energy_above_hull_meV_per_atom": 65, "magnetic_order": "none"}, "notes_on_the_results": {"notes": ["By Löwdin's projections in the DFT code, Pt1's d orbitals hold 8.98 electrons, and dxy + dx²−y² − (dxz + dyz)/2 − dz² is +0.05, with z along the axis of Vzz; Pt2's d orbitals hold 9.00 electrons, and dxy + dx²−y² − (dxz + dyz)/2 − dz² is −0.01, with z along the axis of Vzz. These counts move charge from anions to cations, so they compare only between sites with like neighbours, and to about 0.03 electron. A positive imbalance makes Vzz more positive, but uneven p orbitals, which aren't counted, often outweigh it.", "The gradient at Pt1 and Pt2 is what is left of large parts that cancel.", "At Ca1, Ca2, In, Ge1, Ge2 and Ge3, a coarser mesh of k-points may change the gradient by up to a quarter, or by 0.04 × 10²¹ V/m² where it is small.", "We haven't compared a gradient at Pt1 and Pt2 with measurement, so the known error doesn't cover it.", "Where the asymmetry is near 1, Vzz's sign and axis say little."]}, "run_times": {"this_property": ["r²SCAN single point with electric field gradients (8 atoms, 2,560 k-points): 92 s on 16 vCPUs (Intel Xeon).", "r²SCAN single point with electric field gradients on a coarser k-mesh as a check (8 atoms, 1,296 k-points): 3.5 min on 4 vCPUs (Intel Xeon).", "r²SCAN single point (8 atoms, 576 k-points): 24 s on 16 vCPUs (AMD EPYC).", "Together these used 45 vCPU-minutes."]}}